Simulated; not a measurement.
{"formula": "HfS2", "space_group": "Fd-3m", "property": "doping limits", "method": {"name": "r²SCAN supercells of the charged native defects, at one k-point, corrected for their size, and set against HSE06's band edges", "program": "VASP 6.6.1, with our DFT code for the band edges and the permittivity, and pydefect 0.10.1 for the correction", "known_error": "Where two crystals' limits differed by 0.75 eV or more, the one with the lower value had reached the higher measured carrier density in 26 of 26 p-type pairs, mostly against three oxides, and 36 of 47 n-type ones, and in wide gaps the limits can be too hopeful by 0.7 eV or more."}, "notes": ["The limits are from vacancies of Hf and S; interstitial Hf and S; the antisites S on Hf and Hf on S. Net charges are in brackets, with any spin. With its electrons paired, each is taken at its usual charges, or, if it has none, at growing charges of both signs, up to one that is too great for it, and beyond 4 only as far as its ions' full charges lead. Unpaired electrons are tried where one of those states has a level for them. A listed state needn't be the defect's stable one anywhere in the gap, and at a high charge may include carriers that the host traps beside it. The supercell has 48 atoms, and its images lie 10.4 Å apart. There, at one mean-value k-point, away from Γ, VASP relaxed 35 defect structures with PBEsol, and then, with r²SCAN, each defect's best at each charge that it held. A relaxation stops, often at its first step in the second functional, once it is predicted to gain under 4 meV more in the first or 8 meV in the second, and that gain is counted. One that runs out of steps may have up to 50 meV left. The size correction (after Kumagai and Oba) uses a static permittivity of 34.", "A limit is the Fermi level at which the first of these native defects costs nothing, and says nothing of whether a dopant dissolves or is shallow."], "caution": "Some of these results are doubtful; see the notes after them.", "structure": {"origin_choice": 2, "cell": {"a": 10.359}, "sites": [["Hf", "16c", 0, 0, 0], ["S", "32e", 0.246, 0.246, 0.246]], "relaxed_in": "r²SCAN", "starting_structure": "a calculated one from the Alexandria database"}, "values": {"host_band_gap_eV": 1.43, "p_type_limit_above_valence_band_eV": 0.53, "n_type_limit_below_conduction_band_eV": -1.21, "growth_for_these_limits": "the best for each doping"}, "ground_state": {"method": "r²SCAN", "program": "our DFT code", "energy_above_hull_meV_per_atom": 9, "magnetic_order": "none"}, "notes_on_the_results": {"notes": ["Aligned by the mean electrostatic potential, HSE06's valence-band top lies 0.30 eV below r²SCAN's, and its conduction-band bottom 0.16 eV above r²SCAN's, whose gap is 0.98 eV with the supercell's settings. These values leave out spin–orbit coupling, which narrows the ground state's gap by 0.05 eV. The chemical potentials are bounded by the crystal's competing phases, calculated in our DFT code with r²SCAN at 0 K. Any lower form of its own formula is ignored.", "p-type limit: 0.53 eV, counted from the valence-band top into the gap. With the Fermi level there, interstitial Hf (4+) costs nothing. This is in the growth that favours p-type doping most, with chemical potentials, counted from the elements at 0 K, of −5.19 eV for Hf and −0.10 eV for S, in equilibrium with solid HfS₃ from the Materials Project.", "In that growth, with the Fermi level at the valence-band top, the formation energies, in the order in which the donors would pin it, are −2.14 eV for interstitial Hf (4+), 0.24 eV for the S vacancy (2+), 2.30 eV for Hf on S (6+), 2.35 eV for Hf on S (5+, spin 1/2) and 3.14 eV for Hf on S (4+). Interstitial Hf (4+) has 6 S at 2.55 Å.", "n-type limit: −1.21 eV, counted from the conduction-band bottom into the gap, and so inside the band. Only with the Fermi level there would the Hf vacancy (4−) cost nothing. This is in the growth that favours n-type doping most, with chemical potentials, counted from the elements at 0 K, of −1.55 eV for Hf and −1.92 eV for S, in equilibrium with solid Hf₅S₈ (structure by analogy). The limit depends on how stable solid Hf₅S₈ really is, for which only a predicted structure was used.", "In that growth, with the Fermi level at the conduction-band bottom, the formation energies, in the order in which the acceptors would pin it, are 4.83 eV for the Hf vacancy (4−), 7.45 eV for S on Hf (4−), 6.00 eV for the Hf vacancy (3−, spin 1/2), 7.72 eV for S on Hf (3−, spin 1/2), 7.12 eV for interstitial S (2−), 8.15 eV for S on Hf (2−) and 7.79 eV for S on Hf (−, spin 1/2). Where a defect costs more at a greater charge, by these energies it never takes that charge with the Fermi level in the gap. Around the Hf vacancy (4−), its 6 nearest S (at first 2.55 Å away) move about 0.15 Å outwards.", "S on Hf (2+) and S on Hf (+) are left out, since each doesn't hold that charge here, and takes electrons from the valence band or from distant atoms. Hf on S (2+), the S vacancy (2−), the S vacancy (−), interstitial S (−), S on Hf (6−), S on Hf (5−), Hf on S (2−) and Hf on S (−) are left out, since each doesn't hold that charge here, and gives electrons to the conduction band or to distant atoms. Whether a defect holds a charge was tested only in PBEsol or r²SCAN, so a state that is left out might be held with the Fermi level between r²SCAN's band edge and HSE06's. The n-type limit lies beyond r²SCAN's own band edge, so such a state could pin the Fermi level sooner. A hole or an electron in a wide orbital that is made of a band's own states is taken to move with that band's edge from r²SCAN to HSE06. The formation energies above include that change, which is 0.30 eV for the Hf vacancy (3−, spin 1/2). Far inside a band, a charge state that wasn't calculated can form first. So may one that the defect doesn't hold at the band's edge. Such a limit can therefore be too hopeful, by up to about 1 eV.", "The remaining notes are on the crystal's structure and ground state.", "The crystal lies 9 meV per atom above another structure of this formula, one from the Materials Project in space group P-3m1.", "At its size, the gap in r²SCAN is typically 20 to 40% too narrow, by our tests, and can be under half the real one."]}, "run_times": {"this_property": ["Our DFT code, HSE06 single point (12 atoms, 4×4×4 k-mesh): 33 s on 16 vCPUs (AMD EPYC).", "Our DFT code, r²SCAN single point with band energies (12 atoms, 4×4×4 k-mesh, bands at 4 k-points): 11 s on 4 vCPUs (AMD EPYC).", "Our DFT code, r²SCAN DFPT Γ-point phonons, permittivity and Born charges with their ground state (12 atoms, 5×5×5 k-mesh, further k-points of its own for the field's response): 56 s on 16 vCPUs (AMD EPYC).", "pydefect, finite-size charge corrections, 47 runs: 2 to 5 s each on 4 vCPUs (AMD EPYC), summing to 2.0 min.", "Its runs, timed or not, include those on the perfect crystal, and any on an element, but not those behind its hull of competing phases."]}}